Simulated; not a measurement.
{"formula": "Ac2FeCrO6", "space_group": "P4/mmm", "property": "effective masses", "method": {"name": "r²SCAN+U without spin–orbit coupling or phonons, as the bare bands' conductivity masses, averaged over each edge's carriers at 300 K", "program": "The DFT code and BoltzTraP2 26.3.1"}, "notes": ["A carrier's mass is the harmonic mean over directions.", "The distance to the next band is the least at one k-point, among the states within 0.1 eV of the edge.", "The masses are averaged over magnetic domains.", "The moments are held in their order, which a real crystal may have lost at 300 K. Another order, even of nearly the same energy, can halve or double a heavy mass.", "Values are capped at 50 mₑ. A heavier mass is only rough, and the interpolation's noise can make it far too light.", "These masses can depend strongly on the U, and with the same U two codes differed by a quarter in one of our tests. Real carriers in such a crystal may hop as small polarons, which are left out.", "The remaining notes are on the crystal's structure and ground state.", "In our tests on oxides, the gap in r²SCAN with a U missed measured ones by 0.5 eV on average, and was about as often too wide as too narrow.", "r²SCAN+U can choose the wrong magnetic order, or give one to a crystal that really has none."], "caution": "Some of these results are doubtful; see the notes after them.", "values": {"electron_mass_mₑ": 5.8, "electron_masses_by_direction_mₑ": {"in the ab plane": 3.9, "along c": "over 50"}, "electron_density_of_states_mass_mₑ": 9.9, "effective_density_of_conduction_states_at_300_K_per_cm3": 7.8e+20, "distance_to_the_next_conduction_band_of_its_spin_eV": 0.08, "hole_mass_mₑ": 3.6, "hole_masses_by_direction_mₑ": {"in the ab plane": 2.8, "along c": 7.8}, "hole_density_of_states_mass_mₑ": 4.0, "effective_density_of_valence_states_at_300_K_per_cm3": 2e+20, "distance_to_the_next_valence_band_of_its_spin_eV": 0.11}, "structure": {"cell": {"a": 5.606, "c": 3.955}, "sites": [["Fe", "1a", 0, 0, 0], ["Cr", "1c", 0.5, 0.5, 0], ["Ac", "2e", 0, 0.5, 0.5], ["O", "1b", 0, 0, 0.5], ["O", "1d", 0.5, 0.5, 0.5], ["O", "4j", 0.2518, 0.2518, 0]], "relaxed_in": "r²SCAN+U (U = 2.5 eV on Fe and 1 eV on Cr)", "starting_structure": "a calculated one from the Alexandria database"}, "ground_state": {"method": "r²SCAN+U", "program": "dft", "energy_above_hull_meV_per_atom": 13, "magnetic_order": "antiferromagnetic"}, "notes_on_the_results": {"notes": ["Electrons: 3.91 mₑ in the ab plane and 270 along c, with a harmonic mean of 5.82. Their density-of-states mass, with all bands and valleys, is 9.88 mₑ. At the edge's own wavevector, the next band of its spin lies 0.26 eV higher. Among the states within 0.1 eV of the edge, that vertical distance falls to about 0.08 eV.", "The magnetic cell is twice as large as the crystal's primitive cell. That folds the bands, so the next band can be the same one, brought from another wavevector.", "The remaining notes are on the crystal's structure and ground state.", "In its magnetic order, a distortion shifts atoms by up to 0.01 Å, which is averaged out in the structure that is given."], "on_the_method": {"known_error": "We have no test on magnets or on bands as narrow as its electrons' and holes', whose masses depend strongly on the functional and the U, and whose real carriers often hop as small polarons."}}, "run_times": {"this_property": ["r²SCAN+U single point with band energies, 5 runs (20 atoms, 180 k-points, spin-polarised): from 40 s (bands at 47 k-points) to 2.1 min (bands at 320 k-points) on 16 vCPUs (AMD EPYC), summing to 8.2 min.", "BoltzTraP2, band interpolation and Boltzmann transport (20 atoms, 12 bands, 536 irreducible k-points): 7 s on 4 vCPUs (Intel Xeon).", "Together these used 2.2 vCPU-hours."]}}